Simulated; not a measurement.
{"formula": "Ba2LaPuO6", "space_group": "P2_1/c", "property": "altermagnetism and spin splitting", "method": {"name": "r²SCAN+U (U = 1 eV on Pu)", "program": "dft", "known_error": "Its classing of a given order agreed with a second analysis for all 137 antiferromagnets in our tests, so it is as sure as the calculated order and structure."}, "notes": ["The values leave out spin–orbit coupling.", "The remaining notes are on the crystal's structure and ground state.", "The moments on plutonium are the spins alone, without the orbital moment, which opposes the spin and is usually as large or larger. The real moments on plutonium, and their order, may be quite different, or they may vanish.", "r²SCAN+U can choose the wrong magnetic order, or give one to a crystal that really has none."], "structure": {"cell": {"a": 6.273, "b": 6.278, "c": 10.819, "beta": 125.14}, "sites": [["Ba", "4e", 0.2584, 0.0263, 0.7502], ["La", "2a", 0, 0, 0], ["Pu", "2d", 0.5, 0, 0.5], ["O", "4e", 0.1811, 0.0218, 0.2651], ["O", "4e", 0.2778, 0.7055, 0.0439], ["O", "4e", 0.3442, 0.231, 0.0473]], "relaxed_in": "r²SCAN+U (U = 1 eV on Pu)", "starting_structure": "a calculated one from the Alexandria database"}, "values": {"is_altermagnet": false, "largest_spin_moment_within_a_sphere_μB": 2.8, "best_other_order_less_best_altermagnet_meV_per_magnetic_atom": -1.9}, "ground_state": {"method": "r²SCAN+U", "program": "dft", "energy_above_hull_meV_per_atom": 0, "magnetic_order": "antiferromagnetic"}, "notes_on_the_results": {"notes": ["In the calculated order, spins are parallel out to 6.25 Å, and opposed in 3/4 of the Pu–Pu pairs at 6.28 Å and in all at 8.85 Å. The real crystal's pattern can be another.", "It isn't an altermagnet, since a translation takes one spin's atoms to the other's, which makes the two spins' bands the same at every k-point. Of the orders that were searched, the best altermagnet lies 1.9 meV per Pu higher. That compares the best order of each sort on the structure and k-points of the search's rougher runs, and so leaves out what each gains by relaxing."]}}